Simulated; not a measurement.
{"formula": "AmRe3O12", "space_group": "P6_3/m", "property": "orbital make-up of the electronic states", "method": {"name": "r²SCAN, with Löwdin's projections of the states", "program": "our DFT code", "known_error": "In our tests on 61 crystals, our DFT code and VASP agreed within 0.05 eV on a centre and 1 point on a share nine times in ten, but another choice of orbitals often changes a share by 10 to 60% of itself, and typically moves a centre by 0.1 eV, or by 0.3 for an early metal's d and 0.7 for a metal's p."}, "notes": ["Our DFT code projects the states on free atoms' orbitals, made orthogonal by Löwdin's method, and our own script averages over energy, so counts and shares are approximate.", "A shell's centre is the mean energy of the middle 80% of its filled states, over all its element's atoms, and its marks are the means around their 10% and 90% points. Its count includes its share of the bonds, so a formally empty shell has one too.", "What a shell has below the lowest energy that is counted, as in the 2s bands of N, O and F, is left out, so its count can be short.", "Energies are from the valence-band top, and states are counted down to −12 eV. A shell may have gaps between its marks, so its centre is a mean and needn't be a level. Weight in a distant band can pull a mark far out, and the centre too.", "In reality the 5f states of Am are much changed by spin–orbit coupling and by correlation, which are left out, so their figures are only a rough guide.", "The shares of the highest filled and the lowest empty state are means over any states that are degenerate with them. Those within 0.3 eV can differ, since a flatter band nearby can outweigh that state.", "The rest of the states lies in shells that aren't named, such as most elements' outer s, or in no orbital, as between the atoms. Most metals' empty p shells aren't projected on, so their neighbours' counts and shares take in part of that weight.", "The d shell of Am is wide enough to take in part of the neighbours' states, so its weight in the filled states can be too high.", "These states are calculated without spin–orbit coupling, which would split Re 5d.", "The remaining notes are on the crystal's structure and ground state.", "Rough estimates, from structures that learned potentials relaxed, put some other structures of this formula higher, and DFT didn't calculate them.", "Nearly all the compounds of Am from which the hull is built are copies of like elements' compounds, so a missing competing phase is likelier than usual.", "A partly filled 5f shell has several states in r²SCAN, and a calculation can end in one that is up to 0.1 eV per atom above the lowest, with another gap and another ranking of the magnetic orders. In our tests against measurement, r²SCAN bound trivalent americium too weakly, by about 0.8 eV for each Am atom, and tetravalent by 0.4. So it can make americium divalent where it really isn't.", "The ground state's moments on americium are the spins alone, without the orbital moments that spin–orbit coupling brings. In trivalent americium, the usual kind, the orbital moment cancels the spin, so americium may really have no moment.", "r²SCAN puts the filled 5f levels of americium too high and the empty ones too low, so the real gap may be much wider than r²SCAN's, as it was by 1.5 to 2 eV in our tests of three dioxides.", "The ground state's band edges weren't searched for again with spin–orbit coupling, so its gap with that may be too wide. The ground state's two gaps alone don't show whether spin–orbit coupling has inverted the bands.", "With spin–orbit coupling a gap in r²SCAN is usually too narrow, unless the bands are inverted, so it needn't be nearer the real one than the gap without.", "r²SCAN can choose the wrong magnetic order, or give one to a crystal that really has none."], "caution": "The crystal's structure or ground state is in some doubt; see the notes after the results.", "values": {"filled_shells": {"Am 6d": {"electrons_per_atom": 1.1, "centre_eV": -5.21, "lower_mark_eV": -6.6, "upper_mark_eV": -2.9}, "Am 5f": {"electrons_per_atom": 6.1, "centre_eV": -0.45, "lower_mark_eV": -2.0, "upper_mark_eV": 0.0}, "Re 5d": {"electrons_per_atom": 3.8, "centre_eV": -5.95, "lower_mark_eV": -6.5, "upper_mark_eV": -5.2}, "O 2p": {"electrons_per_atom": 4.7, "centre_eV": -3.8, "lower_mark_eV": -6.3, "upper_mark_eV": -2.2}}, "shares_within_0.3_eV_of_the_valence_band_top_percent": {"Am 5f": 91, "O 2p": 6, "Re 5d": 1, "the rest": 2}, "shares_within_0.3_eV_of_the_conduction_band_bottom_percent": {"Am 5f": 91, "O 2p": 4, "Re 5d": 2, "Am 6d": 1, "the rest": 2}, "shares_of_the_highest_filled_state_percent": {"Am 5f": 90, "O 2p": 7, "Re 5d": 1, "the rest": 2}, "shares_of_the_lowest_empty_state_percent": {"Am 5f": 91, "O 2p": 4, "Re 5d": 3, "Am 6d": 1, "the rest": 2}}, "structure": {"cell": {"a": 10.153, "c": 6.306}, "sites": [["Am", "2c", "1/3", "2/3", 0.25], ["Re", "6h", 0.396, 0.0898, 0.25], ["O", "6h", 0.1073, 0.4019, 0.25], ["O", "6h", 0.2759, 0.1609, 0.25], ["O", "12i", 0.1544, 0.6426, 0.5267]], "relaxed_in": "r²SCAN", "starting_structure": "a guess, made by putting other elements into another crystal's structure, with its cell estimated from like compounds, by learned potentials and a fit to DFT's volumes"}, "ground_state": {"method": "r²SCAN", "program": "our DFT code", "energy_above_hull_meV_per_atom": 0, "magnetic_order": "antiferromagnetic", "kind_of_order_is_decided_in_this_method": false}, "notes_on_the_results": {"notes": ["The remaining notes are on the crystal's structure and ground state.", "The magnetic order is undecided, since the lowest states are too close to rank with confidence.", "The gap depends on the order: in r²SCAN and on the same k-points, another state, with a net moment of 6.0 μB per formula unit, has a gap that is 0.08 eV narrower.", "A distortion to a lower symmetry strains the crystal by up to 0.4% and shifts atoms by up to 0.04 Å, which is averaged out in the structure that is given."]}, "run_times": {"this_property": ["Our DFT code, r²SCAN single point with density of states (64 atoms, 45 k-points, 216-point k-mesh for the density of states, spin-polarised): 27 min on 16 vCPUs (AMD EPYC)."]}}